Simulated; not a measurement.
{"formula": "ScPd2Ag", "space_group": "P4/mmm", "property": "relaxed structure and formation energy", "method": {"name": "r²SCAN", "program": "dft", "known_error": "On alloys and other crystals with few anions or none in our tests, it missed measured formation enthalpies by 0.05 eV per atom and volumes by 1.5% on average. Its competing phases and elements may have used any of our builds. Put on one zero, their energies agreed within 0.13 meV per atom in nine of ten, but about one magnetic run in fifty ended in another state."}, "notes": ["A learned potential took the relaxation's first steps, and DFT finished it. No distortion of lower symmetry was looked for, except any that an order of spins or orbitals brings, so the crystal may be unstable against one.", "The hull is built from a list of measured and predicted phases of these elements, in the same method. Most of those were relaxed by a learned potential and then loosely by DFT, which in a few left the potential's cell as it was.", "In our tests the cohesive energies of 22 transition metals missed by 0.4 eV per atom on average, and a compound carries its elements' errors in proportion.", "The states at the Fermi level are averaged over about 0.1 eV.", "The formation energy is relative to hcp Sc (ferromagnetic in r²SCAN, unlike the real metal; the moments lower that metal by about 40 meV per Sc atom), fcc Pd (ferromagnetic in r²SCAN, unlike the real metal; the moments lower that metal by about 10 meV per Pd atom) and fcc Ag."], "caution": "Some of these results are doubtful; see the notes after them.", "structure": {"cell": {"a": 3.365, "c": 5.913}, "sites": [["Sc", "1a", 0, 0, 0], ["Pd", "2h", 0.5, 0.5, 0.2452], ["Ag", "1b", 0, 0, 0.5]], "relaxed_in": "r²SCAN", "before_relaxation": {"source": "a calculated one from the Alexandria database", "space_group": "P4/mmm", "cell": {"a": 3.395, "c": 5.956}, "sites": [["Sc", "1a", 0, 0, 0], ["Pd", "2h", 0.5, 0.5, 0.2442], ["Ag", "1b", 0, 0, 0.5]]}}, "values": {"formation_energy_eV_per_atom": -0.636, "energy_above_hull_meV_per_atom": 64, "cohesive_energy_eV_per_atom": 4.41, "band_gap_eV": 0.0, "states_at_fermi_level_per_eV_per_atom": 0.36, "unenhanced_sommerfeld_coefficient_mJ_per_K2_per_mol_of_atoms": 0.85, "density_g_per_cm3": 9.07, "volume_Å3_per_atom": 16.74, "magnetic_order": "none", "dimensions_of_bonding": 3, "is_polar": false, "nearest_neighbours_Å": {"Sc–Pd": 2.79, "Pd–Ag": 2.82}, "neighbours": {"Sc": "8 Pd at 2.79 Å, 2 Ag at 2.96 Å and 4 Sc at 3.37 Å", "Pd": "4 Sc at 2.79 Å, 4 Ag at 2.82 Å and 2 Pd at 2.90 and 3.01 Å", "Ag": "8 Pd at 2.82 Å and 2 Sc at 2.96 Å"}, "shortest_distances_of_other_pairs_Å": {"Ag–Ag": 3.37}, "lowest_mixture_of_other_formulas": [{"formula": "Sc2Pd5Ag", "space_group": "Pbam", "share_of_atoms": 0.75, "formation_energy_eV_per_atom": -0.818, "structure_is_from": "Alexandria"}, {"formula": "ScAg4", "space_group": "I4/m", "share_of_atoms": 0.195, "formation_energy_eV_per_atom": -0.187, "structure_is_from": "the Materials Project"}, {"formula": "Sc3Pd4", "space_group": "R-3", "share_of_atoms": 0.055, "formation_energy_eV_per_atom": -0.918, "structure_is_by_analogy": true}], "energy_above_that_mixture_meV_per_atom": 64}, "notes_on_the_results": {"notes": ["In a separate calculation of its elastic constants at 0 K, a strain lowered the structure's energy, so it came out mechanically unstable. These values are for it undistorted.", "Another structure of this formula, one built by analogy in space group Fm-3m, lies 10 meV per atom above the crystal.", "No lower state came from starting with parallel spins."]}, "run_times": {"relaxation_and_ground_state": ["The learned potential PET-MAD, first guess at the structure, which DFT may not use (4 atoms): 12 s on 4 vCPUs (AMD EPYC).", "r²SCAN single point, 4 runs (4 atoms): from 4 s (486 k-points, light settings) to 9 s (486 k-points, spin-polarised, light settings) on 4 vCPUs (Intel Xeon), summing to 27 s.", "r²SCAN relaxation (4 atoms, 576 k-points, 7 steps): 14 s on 4 vCPUs (Intel Xeon).", "r²SCAN relaxation (4 atoms, 3,150 k-points, 4 steps): 11 s on 16 vCPUs (Intel Xeon).", "r²SCAN single point with band energies (4 atoms, 640 k-points, bands at 288 k-points): 10 s on 4 vCPUs (Intel Xeon).", "Together these used 7.1 vCPU-minutes."]}}